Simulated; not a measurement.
{"formula": "BaHfF6", "space_group": "R-3m", "property": "phonon spectrum", "method": {"name": "harmonic phonons by finite displacements in r²SCAN", "program": "Our DFT code for the forces and phonopy 4.13 for the interpolation, with our own scripts for the force constants and sums", "known_error": "In our tests of r²SCAN, 11 of 136 crystals with a measured structure had an imaginary mode, and in 7 crystals whose lowest mode was at 20i to 73i cm⁻¹, VASP's lay within 9 cm⁻¹ of it."}, "notes": ["The force constants are from frozen waves at 6 distinct wavevectors, on a superlattice that is at least 13 Å across.", "The LO–TO splitting is from Born charges and ε∞ found by perturbation theory in our DFT code with r²SCAN.", "The zone's boundary is listed only where a wave doubles the cell.", "The dispersion's lines are in the reciprocal axes of the conventional cell, and run from Γ up to the wave that doubles the primitive cell. A point with * is interpolated, which is least sure for the lowest branches, and can make a real mode imaginary. At ζ = 0 the longitudinal modes have their shift for that direction.", "A negative frequency is an imaginary one.", "Wavevectors q are in the reciprocal axes of the conventional cell.", "The values leave out spin–orbit coupling.", "The remaining notes are on the crystal's structure and ground state.", "The gap of a halide in r²SCAN is typically 25 to 35% too narrow, by our tests."], "caution": "Some of these results are doubtful; see the notes after them.", "values": {"has_imaginary_modes": true, "most_imaginary_frequency_cm-1": -56, "most_imaginary_at": "Γ", "highest_frequency_cm-1": 609, "optical_frequencies_at_gamma_cm-1": [-56, 85, 95, 95, 124, 124, 137, 137, 177, 177, 199, 215, 242, 261, 261, 464, 464, 465, 506, 506, 608], "frequencies_at_zone_boundary_cm-1": {"q = (0, 0, 3/2)": [36, 50, 50, 59, 85, 86, 86, 107, 107, 127, 127, 174, 227, 227, 247, 247, 257, 257, 456, 456, 498, 519, 519, 600], "q = (0, 1/2, 1)": [42, 46, 58, 65, 77, 92, 98, 114, 121, 135, 141, 148, 183, 219, 242, 256, 257, 274, 453, 483, 504, 512, 529, 599], "q = (1/2, 0, 1/2)": [53, 68, 76, 78, 84, 92, 92, 105, 115, 135, 150, 156, 188, 220, 233, 248, 250, 274, 469, 484, 488, 496, 567, 600]}, "dispersion_cm-1": {"(ζ, 0, 0)": {"ζ = 0": [-56, 0, 0, 0, 85, 95, 116, 124, 124, 137, 159, 177, 199, 215, 218, 242, 261, 261, 464, 465, 506, 506, 559, 608], "ζ = 3/8*": [30, 36, 57, 67, 86, 87, 96, 108, 119, 144, 154, 158, 186, 221, 231, 248, 253, 271, 461, 469, 506, 507, 549, 603], "ζ = 3/4*": [43, 47, 57, 59, 79, 85, 94, 105, 108, 139, 141, 169, 193, 223, 239, 247, 262, 268, 462, 477, 506, 508, 530, 599], "ζ = 9/8*": [31, 36, 43, 54, 83, 89, 95, 100, 107, 139, 142, 178, 200, 216, 239, 253, 260, 265, 466, 476, 507, 508, 525, 599], "ζ = 3/2": [42, 46, 58, 65, 77, 92, 98, 114, 121, 135, 141, 148, 183, 219, 242, 256, 257, 274, 453, 483, 504, 512, 529, 599]}, "(ζ, ζ, 0)": {"ζ = 0": [-56, 0, 0, 0, 85, 95, 116, 124, 124, 137, 159, 177, 199, 215, 218, 242, 261, 261, 464, 465, 506, 506, 559, 608], "ζ = 1/6*": [20, 25, 36, 56, 85, 91, 101, 113, 122, 141, 156, 176, 178, 221, 227, 246, 255, 269, 462, 467, 507, 507, 553, 604], "ζ = 1/4*": [30, 39, 67, 74, 85, 91, 92, 104, 119, 145, 147, 163, 174, 225, 235, 249, 251, 273, 459, 471, 506, 507, 546, 602], "ζ = 1/3*": [37, 45, 67, 70, 88, 95, 96, 107, 118, 130, 148, 155, 174, 227, 243, 244, 256, 274, 456, 476, 505, 509, 538, 600], "ζ = 1/2": [42, 46, 58, 65, 77, 92, 98, 114, 121, 135, 141, 148, 183, 219, 242, 256, 257, 274, 453, 483, 504, 512, 529, 599]}, "(0, 0, ζ)": {"ζ = 0": [-56, 0, 0, 0, 95, 95, 124, 124, 137, 137, 139, 177, 177, 199, 242, 261, 261, 262, 464, 464, 506, 506, 555, 608], "ζ = 3/8*": [-50, 26, 26, 64, 99, 99, 103, 103, 121, 152, 152, 182, 182, 196, 235, 259, 259, 264, 476, 476, 502, 502, 551, 609], "ζ = 3/4": [-32, 31, 31, 77, 88, 88, 98, 103, 103, 150, 150, 187, 196, 196, 232, 259, 259, 265, 483, 483, 499, 499, 544, 598], "ζ = 9/8*": [25, 39, 39, 54, 89, 94, 94, 99, 99, 136, 136, 178, 215, 215, 243, 254, 254, 263, 465, 465, 512, 512, 513, 600], "ζ = 3/2": [36, 50, 50, 59, 85, 86, 86, 107, 107, 127, 127, 174, 227, 227, 247, 247, 257, 257, 456, 456, 498, 519, 519, 600]}}, "density_of_states": {"bin_width_cm-1": 40, "percent_of_modes": [2, 15, 19, 10, 7, 6, 15, 0, 0, 0, 0, 8, 9, 4, 2, 3], "percent_imaginary": 0.4}, "mean_frequency_cm-1": null, "zero_point_energy_meV_per_atom": null, "vibrational_entropy_J_per_K_mol_atoms": null, "isochoric_heat_capacity_J_per_K_mol_atoms": null}, "structure": {"cell": {"a": 7.537, "c": 7.525}, "sites": [["Ba", "3a", 0, 0, 0], ["Hf", "3b", 0, 0, 0.5], ["F", "18h", 0.1204, 0.8796, 0.6643]], "relaxed_in": "r²SCAN", "starting_structure": "a calculated one from the Alexandria database"}, "ground_state": {"method": "r²SCAN", "program": "our DFT code", "energy_above_hull_meV_per_atom": 36, "magnetic_order": "none"}, "notes_on_the_results": {"notes": ["There are imaginary modes at 2 of the 6 wavevectors that were calculated. The lowest calculated mode is 56i cm⁻¹ at Γ. It has 100% of its kinetic energy on F, and moves the atoms mostly perpendicular to c. F moves furthest. So the crystal would distort at 0 K, unless zero-point motion prevents it. Heat can make such a structure stable, which harmonic phonons can't show.", "The optical frequencies at Γ are without the shift of the longitudinal modes, which takes none above the highest.", "The sums over the modes don't count as values, since they need every mode to be real. With every imaginary mode, which is 0.4% of all, taken as a real one of the same size, the sums over the zone give a mean frequency of 236 cm⁻¹, a zero-point energy of 43.9 meV per atom, and at 298 K an entropy of 31.0 and a heat capacity of 21.6 J/(K·mol of atoms). The lowest gap in the spectrum runs from 274 to 453 cm⁻¹.", "The remaining notes are on the crystal's structure and ground state.", "The crystal lies 36 meV per atom above another structure of this formula, one built by analogy with a form of BaZrF₆, in space group P2_1/c."]}, "run_times": {"this_property": ["Our DFT code, r²SCAN single point, 28 runs: from 14 s (8 atoms, 128 k-points) to 49 s (16 atoms, 4×4×4 k-mesh) on 4 vCPUs, summing to 9.9 min.", "Our DFT code, r²SCAN single point, 11 runs (32 atoms, 32 k-points): 13 to 19 s each on 16 vCPUs (AMD EPYC), summing to 3.0 min.", "Our DFT code, r²SCAN DFPT permittivity and Born charges with their ground state (8 atoms, 108 k-points, further k-points of its own for the field's response): 13 s on 4 vCPUs (AMD EPYC).", "phonopy, phonon spectrum and thermal properties from given force constants (8 atoms): 2 s on 4 vCPUs (AMD EPYC).", "phonopy, phonon density of states from given force constants (8 atoms): 2 s on 4 vCPUs (AMD EPYC).", "phonopy, phonon dispersion from given force constants (8 atoms): 2 s on 4 vCPUs (AMD EPYC).", "Together these used 88 vCPU-minutes."]}}